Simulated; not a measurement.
{"formula": "CdCO3", "space_group": "R-3c", "property": "the volume at which its energy is least, and the bulk modulus", "method": {"name": "AFQMC on the volume, starting from the crystal as relaxed in r²SCAN", "program": "Our DFT code; VASP 6.6.1", "by_quantity": ["bulk modulus: AFQMC, under hydrostatic pressure; in a supercell of 10 atoms, carried to the infinite crystal by the RPA", "volume: AFQMC; in a supercell of 10 atoms, carried to the infinite crystal by the RPA"], "in_general": "Auxiliary-field quantum Monte Carlo (AFQMC), without a constraint, in a supercell of up to 168 electrons, carried to the infinite crystal by Hartree–Fock and the random-phase approximation (RPA). It takes three volumes, without vibrations. For twelve simple crystals its volumes lay 0.9% above the measurements in Goldzak et al. (2022) on average, and r²SCAN's 1.2%. Its bulk moduli missed by 2% (at most 8%), and r²SCAN's by 3%. Our DFT code does the random walk, with harder atomic datasets than a ground state's, at their own cutoff. VASP gives Hartree–Fock and the RPA. Our own scripts choose the supercells, extrapolate in the basis and the k-mesh, and add the parts.", "caveats": ["Our DFT code calculated the energy by auxiliary-field quantum Monte Carlo (AFQMC) at 10.40, 11.50 and 12.70 Å³ per atom, in a supercell of 10 atoms at one k-point, with a basis made from PBEsol's orbitals. VASP carried it to the infinite crystal by the random-phase approximation (RPA) on Hartree–Fock orbitals. The cell's shape changes as it does under a slight pressure in r²SCAN. At each volume, r²SCAN relaxed the atoms.", "The errors are judged from the walk's noise, and from our tests on other crystals against measurements and in larger supercells."]}, "notes": ["Our DFT code calculated the energy by auxiliary-field quantum Monte Carlo (AFQMC) at 10.40, 11.50 and 12.70 Å³ per atom, in a supercell of 10 atoms at one k-point, with a basis made from PBEsol's orbitals. VASP carried it to the infinite crystal by the random-phase approximation (RPA) on Hartree–Fock orbitals. The cell's shape changes as it does under a slight pressure in r²SCAN. At each volume, r²SCAN relaxed the atoms.", "The errors are judged from the walk's noise, and from our tests on other crystals against measurements and in larger supercells. The curve's shape is r²SCAN's: the volume takes only its slope from AFQMC, and the bulk modulus its curvature too."], "values": {"volume_by_AFQMC_in_Å³_per_atom": 11.35, "correction_by_AFQMC_to_the_volume_in_%": -1.3, "bulk_modulus_by_AFQMC_in_GPa": 106}, "structure": {"cell": {"a": 4.944, "c": 16.293}, "sites": [["Cd", "6b", 0, 0, 0], ["C", "6a", 0, 0, 0.25], ["O", "18e", 0.2601, 0, 0.25]], "relaxed_in": "r²SCAN", "starting_structure": "a measured one from the Crystallography Open Database"}, "notes_on_the_results": {"notes": ["Volume by AFQMC: 11.35 ± 0.13 Å³ per atom, with the atoms at rest, which is 1.3% smaller than r²SCAN's 11.50.", "Bulk modulus by AFQMC: 106 ± 8 GPa, at that volume. On the same path r²SCAN gives 99 GPa, at its own volume.", "From the smallest volume to the largest, AFQMC's energy changes by 12 meV per atom, and r²SCAN's by −6. Of AFQMC's, Hartree–Fock gives −60, the RPA's correlation 79 and the walk −6.", "Found in the same way, and set against r²SCAN's, the volume with Hartree–Fock alone is about 4% larger, and with the RPA on Hartree–Fock orbitals it is about 2% smaller."], "on_the_method": {"uncertainty_of_the_calculation": {"bulk modulus": "8 GPa", "volume": "0.13 Å³ per atom"}}}, "run_times": {"this_calculation": ["Our DFT code, PBEsol ground state (10 atoms, 3×3×3 k-mesh): 2 s on 4 vCPUs (AMD EPYC).", "Our DFT code, r²SCAN relaxation in a fixed cell, 5 runs (10 atoms, 432 k-points): from 4 s (1 step) to 9 s (3 steps) on 16 vCPUs (AMD EPYC), summing to 29 s.", "Our DFT code, free-projection AFQMC energy with its PBEsol orbitals, 3 runs (10 atoms, 1 k-point, 68 correlated electrons, 221 orbitals): from 5.3 min to 17 min (both of those: statistical error of 0.8 meV per atom) on 32 vCPUs, summing to 34 min."]}}